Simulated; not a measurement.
{"formula": "AgTiTeO6", "space_group": "C2/c", "property": "band gap and magnetic moments under pressure", "method": {"name": "r²SCAN, from cells of slightly less and more volume with the shape and atoms relaxed, at 0 K", "program": "dft", "known_error": "In our tests of r²SCAN on nine mostly stiff crystals without moments, the gap's dE/d ln V was on average 1.0 eV from the measured one and its dE/dP 7 meV per GPa, though a soft crystal's error per GPa can be many times that, and those tests say nothing of a magnet's slopes."}, "notes": ["The slopes leave out spin–orbit coupling, which can change them.", "The remaining notes are on the crystal's structure and ground state.", "r²SCAN can choose the wrong magnetic order, or give one to a crystal that really has none."], "caution": "Some of these results are doubtful; see the notes after them.", "values": {"gap_slope_with_pressure_meV_per_GPa": 5.2, "gap_slope_with_log_volume_eV": -0.42, "least_direct_gap_slope_with_log_volume_eV": -1.03, "log_moment_slope_with_log_volume": 0.07, "hydrostatic_bulk_modulus_GPa": 80.6}, "structure": {"cell": {"a": 5.06, "b": 9.23, "c": 9.566, "beta": 92.05}, "sites": [["Ag", "4a", 0, 0, 0], ["Ti", "4e", 0, 0.3036, 0.25], ["Te", "4e", 0, 0.6323, 0.25], ["O", "8f", 0.1462, 0.472, 0.3573], ["O", "8f", 0.193, 0.1524, 0.3649], ["O", "8f", 0.1943, 0.2274, 0.8571]], "relaxed_in": "r²SCAN", "starting_structure": "a calculated one from the Alexandria database"}, "ground_state": {"method": "r²SCAN", "program": "dft", "energy_above_hull_meV_per_atom": 28, "band_gap_eV": 0.58, "band_gap_with_spin_orbit_eV": 0.57, "magnetic_order": "antiferromagnetic"}, "notes_on_the_results": {"notes": ["With 2% less and more volume (steps of 0.02 in ln V), and the shape and atoms relaxed, in the same magnetic order, the pressure changes by +1.75 and −1.47 GPa, which is a bulk modulus of 80.6 GPa. Each 1% of volume changes a by 0.06%, b by 0.26% and c by 0.70%, and the angles too.", "The r²SCAN gap changes by +7 meV when squeezed and by −10 meV when stretched, so dE/d ln V is −0.42 eV and dE/dP is 5.2 meV per GPa.", "The least direct gap changes by +21 meV when squeezed and by −20 meV when stretched, so its dE/d ln V is −1.03 eV and its dE/dP is 12.7 meV per GPa.", "The integral of the spin density's size, which is 0.11 μB per atom, changes by −0.16% when squeezed and by +0.13% when stretched, so d ln m/d ln V is 0.07.", "A slope of under 1 eV in the volume is within the method's error, so even its sign is unsure.", "The remaining notes are on the crystal's structure and ground state.", "The crystal's relaxation began in space group P-31c with 18 atoms in the primitive cell, and didn't keep that symmetry.", "Against the structure on which the magnetic orders were first compared, the lowest one's relaxation strains the crystal by up to 3.1% and shifts atoms by up to 0.38 Å.", "Without a U, the gap in r²SCAN of a compound with moments on an open d shell can be several times too narrow."]}, "run_times": {"this_property": ["r²SCAN relaxation in a fixed cell, 7 runs (36 atoms, 90 k-points, spin-polarised): from 47 s (2 steps) to 2.2 min (5 steps) on 16 vCPUs (AMD EPYC), summing to 11 min.", "r²SCAN single point with band energies, 3 runs (36 atoms, 90 k-points, spin-polarised): from 57 s (bands at 61 k-points) to 71 s (bands at 60 k-points) on 16 vCPUs (AMD EPYC), summing to 3.1 min.", "Together these used 3.8 vCPU-hours."]}}